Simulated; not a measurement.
{"formula": "Y3RhIr2In2Sn", "space_group": "Amm2", "property": "relaxed structure and formation energy", "method": {"name": "r²SCAN", "program": "dft", "known_error": "On alloys and other crystals with few anions or none in our tests, it missed measured formation enthalpies by 0.05 eV per atom and volumes by 1.5% on average. Its competing phases and elements may have used any of our builds. Put on one zero, their energies agreed within 0.13 meV per atom in nine of ten, but about one magnetic run in fifty ended in another state."}, "notes": ["A learned potential took the relaxation's first steps, and DFT finished it. No distortion of lower symmetry was looked for, except any that an order of spins or orbitals brings, so the crystal may be unstable against one.", "The values with spin–orbit coupling rest on a further run, with no atom moved. All the others leave it out.", "The hull is built from a list of measured and predicted phases of these elements, in the same method. Most of those were relaxed by a learned potential and then loosely by DFT, which in a few left the potential's cell as it was.", "In our tests the cohesive energies of 22 transition metals missed by 0.4 eV per atom on average, and a compound carries its elements' errors in proportion.", "The states at the Fermi level are averaged over about 0.1 eV.", "A label such as Y1 counts that element's sites, in the structure's order.", "Our list of phases has no other structure of this formula, so none was compared.", "r²SCAN puts grey tin, the reference for Sn, about 0.1 eV per atom too far below white tin, the metal (against the real difference in Mehl et al., arXiv:2010.07168). So a metal's formation energy can be about 0.1 eV too high for each Sn atom, as our fit to measured intermetallics also finds, with a wide scatter. That changes its energy above the hull only where elemental Sn is a competing phase."], "values": {"formation_energy_eV_per_atom": -0.858, "energy_above_hull_meV_per_atom": 3, "cohesive_energy_eV_per_atom": 5.31, "band_gap_eV": 0.0, "states_at_fermi_level_per_eV_per_atom": 0.64, "unenhanced_sommerfeld_coefficient_mJ_per_K2_per_mol_of_atoms": 1.52, "density_g_per_cm3": 9.64, "volume_Å3_per_atom": 21.1, "magnetic_order": "none", "formation_energy_with_spin_orbit_eV_per_atom": -0.849, "band_gap_with_spin_orbit_eV": 0.0, "states_at_fermi_level_with_spin_orbit_per_eV_per_atom": 0.62, "dimensions_of_bonding": 3, "is_polar": true, "nearest_neighbours_Å": {"Rh–Sn": 2.69, "Rh–In": 2.75, "Ir–Sn": 2.81, "Y–Ir": 2.97}, "neighbours": {"Y1": "4 Ir at 2.98 Å, 1 Rh at 3.13 Å, 2 Sn at 3.18 Å and 4 In at 3.32 Å", "Y2": "4 Ir (2 at 2.97 and 2 at 3.02 Å), 1 Rh at 3.05 Å, 4 In (2 at 3.18 and 2 at 3.32 Å) and 2 Sn at 3.32 Å", "Rh": "2 Sn at 2.69 Å, 4 In at 2.75 Å and 3 Y (2 at 3.05 and 1 at 3.13 Å)", "Ir": "1 Sn at 2.81 Å, 2 In at 2.85 Å and 6 Y (2 at 2.97, 2 at 2.98 and 2 at 3.02 Å)", "In": "2 Rh at 2.75 Å, 2 Ir at 2.85 Å, 6 Y (2 at 3.18 and 4 at 3.32 Å), 1 Sn at 3.32 Å and 1 In at 3.33 Å", "Sn": "2 Rh at 2.69 Å, 2 Ir at 2.81 Å, 6 Y (2 at 3.18 and 4 at 3.32 Å) and 2 In at 3.32 Å"}, "shortest_distances_of_other_pairs_Å": {"Y–Y": 3.89, "Rh–Rh": 3.89, "Ir–Ir": 3.89, "Sn–Sn": 3.89}, "lowest_mixture_of_other_formulas": [{"formula": "Y3RhIr2In3", "space_group": "P-62m", "share_of_atoms": 0.667, "formation_energy_eV_per_atom": -0.825, "structure_is_from": "OQMD"}, {"formula": "Y3RhIr2Sn3", "space_group": "P-62m", "share_of_atoms": 0.333, "formation_energy_eV_per_atom": -0.932, "structure_is_from": "OQMD"}], "energy_above_that_mixture_meV_per_atom": 3}, "structure": {"cell": {"a": 3.895, "b": 13, "c": 7.501}, "sites": [["Y", "2a", 0, 0, 0], ["Y", "4d", 0, 0.2046, 0.385], ["Rh", "2a", 0, 0, 0.5832], ["Ir", "4e", 0.5, 0.1647, 0.0935], ["In", "4e", 0.5, 0.128, 0.7183], ["Sn", "2b", 0.5, 0, 0.3358]], "relaxed_in": "r²SCAN", "before_relaxation": {"source": "a calculated one from the Open Quantum Materials Database", "space_group": "Amm2", "cell": {"a": 3.935, "b": 13.032, "c": 7.494}, "sites": [["Y", "2a", 0, 0, 0], ["Y", "4d", 0, 0.205, 0.3821], ["Rh", "2a", 0, 0, 0.5807], ["Ir", "4e", 0.5, 0.1652, 0.092], ["In", "4e", 0.5, 0.1277, 0.7167], ["Sn", "2b", 0.5, 0, 0.3341]]}}, "notes_on_the_results": {"notes": ["The formation energy is relative to hcp Y (ferromagnetic in r²SCAN, unlike the real metal; the moments lower that metal by about 40 meV per Y atom), fcc Rh, fcc Ir, tetragonal In and grey Sn.", "No lower state came from starting with parallel spins."]}, "run_times": {"relaxation_and_ground_state": ["The learned potential PET-MAD, first guess at the structure, which DFT may not use (9 atoms): 18 s on 4 vCPUs (AMD EPYC).", "r²SCAN single point, 5 runs (9 atoms): from 10 s (168 k-points, light settings) to 27 s (168 k-points, spin-polarised, light settings) on 4 vCPUs (AMD EPYC), summing to 99 s.", "r²SCAN relaxation (9 atoms, 224 k-points, 4 steps): 14 s on 16 vCPUs (AMD EPYC).", "r²SCAN single point with band energies (9 atoms, 240 k-points, bands at 202 k-points): 17 s on 16 vCPUs (AMD EPYC).", "r²SCAN single point with density of states (9 atoms, 128 k-points, 1,024-point k-mesh for the density of states): 11 s on 16 vCPUs (AMD EPYC).", "r²SCAN+SOC single point with density of states (9 atoms, 128 k-points, 1,024-point k-mesh for the density of states): 42 s on 16 vCPUs (AMD EPYC).", "Together these used 30 vCPU-minutes."]}}